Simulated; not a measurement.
{"formula": "Au2GaSb", "space_group": "R3m", "property": "Bader charges", "method": {"name": "r²SCAN, with Bader's analysis of the density", "program": "our DFT code", "known_error": "In our tests on over 100 crystals, our DFT code's and VASP's mean charges of an element differed by 0.01 e in the median, and by about 0.3 e at most, in perchlorates, where our DFT code's match a calculation with all the electrons."}, "notes": ["A Bader charge is not an oxidation state: in a salt it's usually smaller, and in an alloy it also counts how the atoms share the space.", "Our own script averages the atoms' charges, and gives any maximum of the density on a bond between two like atoms of a non-metal or metalloid to those atoms.", "Electrons between the atoms, as in an electride, count as an atom's unless the density has a maximum there.", "The values leave out spin–orbit coupling."], "structure": {"cell": {"a": 3.931, "c": 19.135}, "sites": [["Au", "3a", 0, 0, 0], ["Au", "3a", 0, 0, 0.1481], ["Ga", "3a", 0, 0, 0.4049], ["Sb", "3a", 0, 0, 0.576]], "relaxed_in": "r²SCAN", "starting_structure": "a calculated one from the Alexandria database"}, "values": {"mean_charges_e": {"Au": -0.59, "Ga": 0.69, "Sb": 0.49}, "mean_basin_volumes_Å3": {"Au": 23.9, "Ga": 14.8, "Sb": 22.8}}, "ground_state": {"method": "r²SCAN", "program": "our DFT code", "energy_above_hull_meV_per_atom": 69, "magnetic_order": "none"}, "run_times": {"this_property": ["Our DFT code, r²SCAN single point with Bader charges (4 atoms, 2,916 k-points): 35 s on 4 vCPUs (AMD EPYC)."]}}